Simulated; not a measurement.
{"formula": "Zr5Zn4", "space_group": "P6_3/mcm", "property": "magnetic moments under pressure", "method": {"name": "r²SCAN, from cells of slightly less and more volume with the shape and atoms relaxed, at 0 K", "program": "dft", "known_error": "In our tests of r²SCAN on three strongly magnetic metals, the net moment's fall with pressure was within 12% of the measured one in two of them, but three times too small in YFe₂, and in 29 crystals whose d ln m/d ln V was 1 or more, another meta-GGA found no magnetic order in half, and typically differed by a factor of two in the rest."}, "caution": "The crystal's structure or ground state is in some doubt; see the notes after the results.", "structure": {"cell": {"a": 8.31, "c": 5.761}, "sites": [["Zr", "4d", "1/3", "2/3", 0], ["Zr", "6g", 0.2989, 0, 0.25], ["Zn", "2b", 0, 0, 0], ["Zn", "6g", 0.637, 0, 0.25]], "relaxed_in": "r²SCAN", "starting_structure": "a calculated one from the Alexandria database"}, "values": {"log_moment_slope_with_log_volume": 6.47, "hydrostatic_bulk_modulus_GPa": 101}, "ground_state": {"method": "r²SCAN", "program": "dft", "energy_above_hull_meV_per_atom": 55, "magnetic_order": "antiferromagnetic"}, "notes_on_the_results": {"notes": ["With 2% less and more volume (steps of 0.02 in ln V), and the shape and atoms relaxed, in the same magnetic order, the pressure changes by +2.10 and −1.94 GPa, which is a bulk modulus of 101 GPa. Each 1% of volume changes a by 0.27% and c by 0.46%.", "The integral of the spin density's size, which is 0.21 μB per atom, changes by −14.26% when squeezed and by +11.63% when stretched, so d ln m/d ln V is 6.47.", "The remaining notes are on the crystal's structure and ground state.", "DFT often gives a metal weak moments that the real one lacks, so this one's may not be real."]}, "run_times": {"this_property": ["r²SCAN relaxation in a fixed cell, 7 runs (18 atoms, 324 k-points, spin-polarised): from 59 s (3 steps) to 2.8 min (4 steps) on 16 vCPUs, summing to 15 min."]}}